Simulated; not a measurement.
{"series": "As on C in 3C-SiC", "what_changes": "the dopant's concentration, and with it the shape of its ordered array", "about": "These values are gathered from the members' own records, and the series may have further members that aren't given here. A pair of members is compared in the methods that have both. The methods disagree on it if two put it in opposite orders, each by more than any stated margin, and it's otherwise too close to tell if one is within that margin. Signs are counted likewise. A percentage is null where the mean size is within the margin. Agreement between methods doesn't show that they're right.", "quantities": [{"quantity": "free electrons for each dopant, with holes negative", "methods_and_checks": ["Plane-wave PAW calculations in VASP 6.6.1 (our patched build) of ordered supercells with the undoped lattice, on r²SCAN's structures (with rVV10 in a layered host), with no spin–orbit coupling. Our own script unfolds their bands onto the host's."], "members": [{"member": "0.926% of the C sites (4.5×10²⁰ cm⁻³)", "r²SCAN": 1.0, "TASK": 1.0, "LAK": 1.0}, {"member": "1.56% of the C sites (7.6×10²⁰ cm⁻³)", "note": "In HSE06, r²SCAN, TASK and LAK its effect on the Fermi level is uncertain.", "HSE06": 1.0, "r²SCAN": 1.0, "TASK": 1.0, "LAK": 1.0}, {"member": "3.12% of the C sites (1.5×10²¹ cm⁻³)", "note": "In HSE06, r²SCAN, TASK and LAK its effect on the Fermi level is uncertain.", "HSE06": 1.0, "r²SCAN": 1.0, "TASK": 1.0, "LAK": 1.0}, {"member": "3.7% of the C sites (1.8×10²¹ cm⁻³)", "HSE06": 1.0, "r²SCAN": 1.0, "TASK": 1.0, "LAK": 1.0}, {"member": "6.25% of the C sites (3.0×10²¹ cm⁻³)", "note": "In HSE06, r²SCAN, TASK and LAK its effect on the Fermi level is uncertain.", "HSE06": 1.0, "r²SCAN": 1.0, "TASK": 1.0, "LAK": 1.0}], "agreement": {"margin": 0.15, "all methods": {"on_each_member's_sign": {"agree": 5, "disagree": 0}, "on_each_pair's_order": {"agree": 0, "disagree": 0, "too_close_to_tell": 10}}, "TASK against r²SCAN": {"on_each_member's_sign": {"agree": 5, "disagree": 0}, "on_each_pair's_order": {"agree": 0, "disagree": 0, "too_close_to_tell": 10}, "mean_difference": 0.0, "mean_absolute_difference_as_percent_of_the_mean_size": 0.0, "mean_absolute_difference_in_changes_between_members_as_percent_of_their_mean_size": null}, "LAK against r²SCAN": {"on_each_member's_sign": {"agree": 5, "disagree": 0}, "on_each_pair's_order": {"agree": 0, "disagree": 0, "too_close_to_tell": 10}, "mean_difference": 0.0, "mean_absolute_difference_as_percent_of_the_mean_size": 0.0, "mean_absolute_difference_in_changes_between_members_as_percent_of_their_mean_size": null}, "HSE06 against r²SCAN": {"on_each_member's_sign": {"agree": 4, "disagree": 0}, "on_each_pair's_order": {"agree": 0, "disagree": 0, "too_close_to_tell": 6}, "mean_difference": 0.0, "mean_absolute_difference_as_percent_of_the_mean_size": 0.0, "mean_absolute_difference_in_changes_between_members_as_percent_of_their_mean_size": null}}}, {"quantity": "the change in the gap between the host's band edges, at the undoped lattice, in eV", "methods_and_checks": ["Plane-wave PAW calculations in VASP 6.6.1 (our patched build) of ordered supercells with the undoped lattice, on r²SCAN's structures (with rVV10 in a layered host), with no spin–orbit coupling. Our own script unfolds their bands onto the host's. None of these functionals has the carriers' dynamical screening, which narrows a real doped crystal's gap, and only the hybrid has part of their exchange. The gap's narrowing by carriers missed our check: for Si in β-Ga₂O₃ and Zn in GaAs, HSE06 gave only about 12% of that inferred from measurements, and the meta-GGAs about 5%. For 11 isovalent dopants in tetrahedral hosts and In₂O₃, HSE06's change of gap, with the lattice free, always had the measured sign, and a median error of 0.02 eV, or 18% (15 to 34% in the meta-GGAs). It missed our check on the differences between one host's dopants. The array's shape matters. For 147 dopants in two shapes of cell, scaled to one concentration, r²SCAN's change of gap differed by a median of 0.012 eV (28% of it), and for one in ten by over 0.04 eV, or more than its own size. The edges are the host's own, at Γ and at X, and each is the mean of any states that the dopant splits, at one k-point of the cell. Its own states, a split-off one or another valley may lie further into the gap."], "members": [{"member": "0.926% of the C sites (4.5×10²⁰ cm⁻³)", "r²SCAN": -0.047, "TASK": -0.06, "LAK": -0.066}, {"member": "1.56% of the C sites (7.6×10²⁰ cm⁻³)", "note": "In HSE06, r²SCAN, TASK and LAK its effect on the Fermi level is uncertain.", "HSE06": -0.121, "r²SCAN": -0.086, "TASK": -0.107, "LAK": -0.118}, {"member": "3.12% of the C sites (1.5×10²¹ cm⁻³)", "note": "In HSE06, r²SCAN, TASK and LAK its effect on the Fermi level is uncertain.", "HSE06": -0.206, "r²SCAN": -0.157, "TASK": -0.196, "LAK": -0.216}, {"member": "3.7% of the C sites (1.8×10²¹ cm⁻³)", "HSE06": -0.345, "r²SCAN": -0.261, "TASK": -0.313, "LAK": -0.342}, {"member": "6.25% of the C sites (3.0×10²¹ cm⁻³)", "note": "In HSE06, r²SCAN, TASK and LAK its effect on the Fermi level is uncertain.", "HSE06": -0.433, "r²SCAN": -0.335, "TASK": -0.408, "LAK": -0.439}], "agreement": {"margin": 0.01, "all methods": {"on_each_member's_sign": {"agree": 5, "disagree": 0}, "on_each_pair's_order": {"agree": 10, "disagree": 0}}, "TASK against r²SCAN": {"on_each_member's_sign": {"agree": 5, "disagree": 0}, "on_each_pair's_order": {"agree": 10, "disagree": 0}, "mean_difference": -0.0396, "mean_absolute_difference_as_percent_of_the_mean_size": 22.3, "mean_absolute_difference_in_changes_between_members_as_percent_of_their_mean_size": 20.1}, "LAK against r²SCAN": {"on_each_member's_sign": {"agree": 5, "disagree": 0}, "on_each_pair's_order": {"agree": 10, "disagree": 0}, "mean_difference": -0.059, "mean_absolute_difference_as_percent_of_the_mean_size": 33.3, "mean_absolute_difference_in_changes_between_members_as_percent_of_their_mean_size": 29.2}, "HSE06 against r²SCAN": {"on_each_member's_sign": {"agree": 4, "disagree": 0}, "on_each_pair's_order": {"agree": 6, "disagree": 0}, "mean_difference": -0.0665, "mean_absolute_difference_as_percent_of_the_mean_size": 31.7, "mean_absolute_difference_in_changes_between_members_as_percent_of_their_mean_size": 26.3}}}, {"quantity": "the change in the gap once the lattice is free, in eV", "methods_and_checks": ["Plane-wave PAW calculations in VASP 6.6.1 (our patched build) of ordered supercells with the undoped lattice, on r²SCAN's structures (with rVV10 in a layered host), with no spin–orbit coupling. Our own script unfolds their bands onto the host's. None of these functionals has the carriers' dynamical screening, which narrows a real doped crystal's gap, and only the hybrid has part of their exchange. The gap's narrowing by carriers missed our check: for Si in β-Ga₂O₃ and Zn in GaAs, HSE06 gave only about 12% of that inferred from measurements, and the meta-GGAs about 5%. For 11 isovalent dopants in tetrahedral hosts and In₂O₃, HSE06's change of gap, with the lattice free, always had the measured sign, and a median error of 0.02 eV, or 18% (15 to 34% in the meta-GGAs). It missed our check on the differences between one host's dopants. The array's shape matters. For 147 dopants in two shapes of cell, scaled to one concentration, r²SCAN's change of gap differed by a median of 0.012 eV (28% of it), and for one in ten by over 0.04 eV, or more than its own size. The edges are the host's own, at Γ and at X, and each is the mean of any states that the dopant splits, at one k-point of the cell. Its own states, a split-off one or another valley may lie further into the gap. To that is added the undoped host's change of gap, in r²SCAN, under the strain that would free the doped cell."], "members": [{"member": "0.926% of the C sites (4.5×10²⁰ cm⁻³)", "r²SCAN": -0.042, "TASK": -0.055, "LAK": -0.062}, {"member": "1.56% of the C sites (7.6×10²⁰ cm⁻³)", "note": "In HSE06, r²SCAN, TASK and LAK its effect on the Fermi level is uncertain.", "HSE06": -0.113, "r²SCAN": -0.078, "TASK": -0.1, "LAK": -0.111}, {"member": "3.12% of the C sites (1.5×10²¹ cm⁻³)", "note": "In HSE06, r²SCAN, TASK and LAK its effect on the Fermi level is uncertain.", "HSE06": -0.191, "r²SCAN": -0.143, "TASK": -0.181, "LAK": -0.201}, {"member": "3.7% of the C sites (1.8×10²¹ cm⁻³)", "HSE06": -0.328, "r²SCAN": -0.244, "TASK": -0.296, "LAK": -0.324}, {"member": "6.25% of the C sites (3.0×10²¹ cm⁻³)", "note": "In HSE06, r²SCAN, TASK and LAK its effect on the Fermi level is uncertain.", "HSE06": -0.403, "r²SCAN": -0.306, "TASK": -0.378, "LAK": -0.409}], "agreement": {"margin": 0.01, "all methods": {"on_each_member's_sign": {"agree": 5, "disagree": 0}, "on_each_pair's_order": {"agree": 10, "disagree": 0}}, "TASK against r²SCAN": {"on_each_member's_sign": {"agree": 5, "disagree": 0}, "on_each_pair's_order": {"agree": 10, "disagree": 0}, "mean_difference": -0.0394, "mean_absolute_difference_as_percent_of_the_mean_size": 24.2, "mean_absolute_difference_in_changes_between_members_as_percent_of_their_mean_size": 21.3}, "LAK against r²SCAN": {"on_each_member's_sign": {"agree": 5, "disagree": 0}, "on_each_pair's_order": {"agree": 10, "disagree": 0}, "mean_difference": -0.0588, "mean_absolute_difference_as_percent_of_the_mean_size": 36.2, "mean_absolute_difference_in_changes_between_members_as_percent_of_their_mean_size": 30.7}, "HSE06 against r²SCAN": {"on_each_member's_sign": {"agree": 4, "disagree": 0}, "on_each_pair's_order": {"agree": 6, "disagree": 0}, "mean_difference": -0.066, "mean_absolute_difference_as_percent_of_the_mean_size": 34.2, "mean_absolute_difference_in_changes_between_members_as_percent_of_their_mean_size": 28.3}}}, {"quantity": "the Fermi level's depth into the conduction band, in eV", "methods_and_checks": ["Plane-wave PAW calculations in VASP 6.6.1 (our patched build) of ordered supercells with the undoped lattice, on r²SCAN's structures (with rVV10 in a layered host), with no spin–orbit coupling. Our own script unfolds their bands onto the host's. The rise of the absorption edge, or of the Fermi level over the valence edge, missed our check: for 10 donors in oxides and GaN, HSE06's was always above the measured one, by a median of 0.24 eV, or 82%, and the meta-GGAs' by 0.23 to 0.29 eV. It had the right order in 39 of the 41 pairs of one lab's samples that differ by over 0.05 eV. Between two shapes of cell, for 120 donors and acceptors in r²SCAN, the dopant's effect on the Fermi level differed by a median of 0.006 eV (2% of its depth), and for one in ten by over 0.04 eV (9%). Its effect on the mass differed by under 4% of the mass for nine in ten."], "members": [{"member": "0.926% of the C sites (4.5×10²⁰ cm⁻³)", "TASK": 0.297, "LAK": 0.262}, {"member": "1.56% of the C sites (7.6×10²⁰ cm⁻³)", "note": "In HSE06, r²SCAN, TASK and LAK its effect on the Fermi level is uncertain.", "HSE06": 0.406, "TASK": 0.415, "LAK": 0.368}, {"member": "3.12% of the C sites (1.5×10²¹ cm⁻³)", "note": "In HSE06, r²SCAN, TASK and LAK its effect on the Fermi level is uncertain.", "HSE06": 0.587, "TASK": 0.603, "LAK": 0.531}, {"member": "3.7% of the C sites (1.8×10²¹ cm⁻³)", "HSE06": 0.712, "TASK": 0.725, "LAK": 0.653}, {"member": "6.25% of the C sites (3.0×10²¹ cm⁻³)", "note": "In HSE06, r²SCAN, TASK and LAK its effect on the Fermi level is uncertain.", "HSE06": 0.85, "TASK": 0.846, "LAK": 0.741}]}, {"quantity": "the electrons' optical mass, in free electron masses", "methods_and_checks": ["Plane-wave PAW calculations in VASP 6.6.1 (our patched build) of ordered supercells with the undoped lattice, on r²SCAN's structures (with rVV10 in a layered host), with no spin–orbit coupling. Our own script unfolds their bands onto the host's. The masses missed our check against measured plasma energies: for 10 pairs of host and dopant, HSE06's median error was 32%, and the meta-GGAs' 19 to 34%. In HSE06, Mo in In₂O₃ got no mass, and counts as a miss. P in Ge was within 1%, Sn in In₂O₃ about 10% too light, C in GaAs 45% too heavy, and Nb in SrTiO₃ 65% too light. Two labs' masses for Al in ZnO themselves differ by a factor of 1.8. Between two shapes of cell, for 120 donors and acceptors in r²SCAN, the dopant's effect on the Fermi level differed by a median of 0.006 eV (2% of its depth), and for one in ten by over 0.04 eV (9%). Its effect on the mass differed by under 4% of the mass for nine in ten."], "members": [{"member": "0.926% of the C sites (4.5×10²⁰ cm⁻³)", "r²SCAN": 0.325, "TASK": 0.306, "LAK": 0.334}, {"member": "1.56% of the C sites (7.6×10²⁰ cm⁻³)", "note": "In HSE06, r²SCAN, TASK and LAK its effect on the Fermi level is uncertain.", "HSE06": 0.329, "r²SCAN": 0.341, "TASK": 0.319, "LAK": 0.347}, {"member": "3.12% of the C sites (1.5×10²¹ cm⁻³)", "note": "In HSE06, r²SCAN, TASK and LAK its effect on the Fermi level is uncertain.", "HSE06": 0.351, "r²SCAN": 0.368, "TASK": 0.343, "LAK": 0.371}, {"member": "3.7% of the C sites (1.8×10²¹ cm⁻³)", "HSE06": 0.362, "r²SCAN": 0.38, "TASK": 0.354, "LAK": 0.384}, {"member": "6.25% of the C sites (3.0×10²¹ cm⁻³)", "note": "In HSE06, r²SCAN, TASK and LAK its effect on the Fermi level is uncertain.", "HSE06": 0.379, "r²SCAN": 0.403, "TASK": 0.375, "LAK": 0.4}], "agreement": {"margin": 0.03, "all methods": {"on_each_member's_sign": {"agree": 5, "disagree": 0}, "on_each_pair's_order": {"agree": 5, "disagree": 0, "too_close_to_tell": 5}}, "TASK against r²SCAN": {"on_each_member's_sign": {"agree": 5, "disagree": 0}, "on_each_pair's_order": {"agree": 6, "disagree": 0, "too_close_to_tell": 4}, "mean_difference": -0.024, "mean_absolute_difference_as_percent_of_the_mean_size": 6.6, "mean_absolute_difference_in_changes_between_members_as_percent_of_their_mean_size": 11.3}, "LAK against r²SCAN": {"on_each_member's_sign": {"agree": 5, "disagree": 0}, "on_each_pair's_order": {"agree": 5, "disagree": 0, "too_close_to_tell": 5}, "mean_difference": 0.0038, "mean_absolute_difference_as_percent_of_the_mean_size": 1.4, "mean_absolute_difference_in_changes_between_members_as_percent_of_their_mean_size": 13.8}, "HSE06 against r²SCAN": {"on_each_member's_sign": {"agree": 4, "disagree": 0}, "on_each_pair's_order": {"agree": 2, "disagree": 0, "too_close_to_tell": 4}, "mean_difference": -0.0178, "mean_absolute_difference_as_percent_of_the_mean_size": 4.8, "mean_absolute_difference_in_changes_between_members_as_percent_of_their_mean_size": 18.7}}}, {"quantity": "the electrons' optical mass over that of the undoped host's rigid bands with as many, less one, in %", "methods_and_checks": ["Plane-wave PAW calculations in VASP 6.6.1 (our patched build) of ordered supercells with the undoped lattice, on r²SCAN's structures (with rVV10 in a layered host), with no spin–orbit coupling. Our own script unfolds their bands onto the host's. Between two shapes of cell, for 120 donors and acceptors in r²SCAN, the dopant's effect on the Fermi level differed by a median of 0.006 eV (2% of its depth), and for one in ten by over 0.04 eV (9%). Its effect on the mass differed by under 4% of the mass for nine in ten."], "members": [{"member": "0.926% of the C sites (4.5×10²⁰ cm⁻³)", "r²SCAN": 0.0, "TASK": 0.0, "LAK": -1.0}, {"member": "1.56% of the C sites (7.6×10²⁰ cm⁻³)", "note": "In HSE06, r²SCAN, TASK and LAK its effect on the Fermi level is uncertain.", "HSE06": -2.0, "r²SCAN": -1.0, "TASK": -1.0, "LAK": -1.0}, {"member": "3.12% of the C sites (1.5×10²¹ cm⁻³)", "note": "In HSE06, r²SCAN, TASK and LAK its effect on the Fermi level is uncertain.", "HSE06": -3.0, "r²SCAN": -1.0, "TASK": -1.0, "LAK": -2.0}, {"member": "3.7% of the C sites (1.8×10²¹ cm⁻³)", "HSE06": -2.0, "r²SCAN": 0.0, "TASK": 0.0, "LAK": -1.0}, {"member": "6.25% of the C sites (3.0×10²¹ cm⁻³)", "note": "In HSE06, r²SCAN, TASK and LAK its effect on the Fermi level is uncertain.", "HSE06": -6.0, "r²SCAN": -2.0, "TASK": -3.0, "LAK": -4.0}], "agreement": {"margin": 8.0, "all methods": {"on_each_member's_sign": {"agree": 0, "disagree": 0, "too_close_to_tell": 5}, "on_each_pair's_order": {"agree": 0, "disagree": 0, "too_close_to_tell": 10}}, "TASK against r²SCAN": {"on_each_member's_sign": {"agree": 0, "disagree": 0, "too_close_to_tell": 5}, "on_each_pair's_order": {"agree": 0, "disagree": 0, "too_close_to_tell": 10}, "mean_difference": -0.2, "mean_absolute_difference_as_percent_of_the_mean_size": null, "mean_absolute_difference_in_changes_between_members_as_percent_of_their_mean_size": null}, "LAK against r²SCAN": {"on_each_member's_sign": {"agree": 0, "disagree": 0, "too_close_to_tell": 5}, "on_each_pair's_order": {"agree": 0, "disagree": 0, "too_close_to_tell": 10}, "mean_difference": -1.0, "mean_absolute_difference_as_percent_of_the_mean_size": null, "mean_absolute_difference_in_changes_between_members_as_percent_of_their_mean_size": null}, "HSE06 against r²SCAN": {"on_each_member's_sign": {"agree": 0, "disagree": 0, "too_close_to_tell": 4}, "on_each_pair's_order": {"agree": 0, "disagree": 0, "too_close_to_tell": 6}, "mean_difference": -2.25, "mean_absolute_difference_as_percent_of_the_mean_size": null, "mean_absolute_difference_in_changes_between_members_as_percent_of_their_mean_size": null}}}, {"quantity": "the lattice's mean linear strain over the dopants' density, in Å³", "methods_and_checks": ["r²SCAN in VASP 6.6.1 (our patched build): the stress of an ordered supercell, relaxed at the undoped lattice, over the host's stiffness. Against measured lattices, for 17 dopants in Si, Ge, diamond, GaAs, GaSb and two oxides, the median error in the strain over the dopants' density was 0.25 Å³, or 9%, with every sign right, which passed our check. In those oxides, Nb's in SrTiO₃ was 1% too large, and Sn's in In₂O₃ 37% too small. It has no layered host."], "members": [{"member": "0.926% of the C sites (4.5×10²⁰ cm⁻³)", "r²SCAN": 4.83}, {"member": "1.56% of the C sites (7.6×10²⁰ cm⁻³)", "note": "In HSE06, r²SCAN, TASK and LAK its effect on the Fermi level is uncertain.", "r²SCAN": 4.91}, {"member": "3.12% of the C sites (1.5×10²¹ cm⁻³)", "note": "In HSE06, r²SCAN, TASK and LAK its effect on the Fermi level is uncertain.", "r²SCAN": 4.95}, {"member": "3.7% of the C sites (1.8×10²¹ cm⁻³)", "r²SCAN": 5.06}, {"member": "6.25% of the C sites (3.0×10²¹ cm⁻³)", "note": "In HSE06, r²SCAN, TASK and LAK its effect on the Fermi level is uncertain.", "r²SCAN": 5.01}]}]}